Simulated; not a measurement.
{"formula": "BaMnSn2Se4", "space_group": "Cmcm", "property": "refractive index and optical absorption", "method": {"name": "r²SCAN+rVV10 by independent particles, moved to HSE06's gap, without excitons, local fields, phonons or spin–orbit coupling", "program": "dft", "known_error": "We have no test on magnets, and in our tests on 54 other crystals with direct gaps over 1.2 eV, it missed the refractive index measured below the gap by 3% on average."}, "notes": ["In a magnet one shift for all transitions is crude, and those within an ion's own shell, which colour many such crystals, are missing. Its magnetic order, with its orbitals, has less symmetry than the given structure, and so adds to any difference between polarisations. Domains, or warmth, would average that part out.", "Spin–orbit coupling, which is left out, narrows the band gap by an estimated 0.08 eV, and may move the onsets by as much.", "The onsets share the error of HSE06's gap. In our tests on eight chalcogenides of divalent manganese, HSE06 missed the measured gap by 0.3 eV on average, and was about 1 eV too narrow in the one oxide.", "The remaining notes are on the crystal's structure and ground state.", "Without a U, the gap in r²SCAN+rVV10 of a compound with moments on an open d shell can be several times too narrow.", "r²SCAN+rVV10 can choose the wrong magnetic order, or give one to a crystal that really has none."], "caution": "Some of these results are doubtful; see the notes after them.", "structure": {"cell": {"a": 4.265, "b": 14.354, "c": 14.79}, "sites": [["Ba", "4c", 0, 0.1113, 0.25], ["Mn", "4c", 0, 0.841, 0.25], ["Sn", "8f", 0, 0.3702, 0.0488], ["Se", "4a", 0, 0, 0], ["Se", "4c", 0, 0.4362, 0.25], ["Se", "8f", 0, 0.2718, 0.6214]], "relaxed_in": "r²SCAN+rVV10", "starting_structure": "a calculated one from the Alexandria database"}, "values": {"refractive_index_at_long_wavelengths": 3.34, "electronic_permittivity": 11.2, "refractive_index_at_589_nm": 3.94, "refractive_index_at_589_nm_by_polarisation": {"along a": 4.17, "along b": 3.94, "along c": 3.7}, "birefringence_at_long_wavelengths": 0.142, "birefringence_at_589_nm": 0.471, "abbe_number": null, "onset_of_direct_absorption_at_1_per_μm_eV": 1.17, "onset_above_band_gap_eV": 0.24, "onset_of_direct_absorption_at_10_per_μm_eV": 1.78, "direct_absorption_at_589_nm_per_μm": 16, "efficiency_of_an_ideal_solar_cell_0.5_μm_thick_by_direct_absorption_percent": 24.7}, "ground_state": {"method": "r²SCAN+rVV10", "program": "dft", "energy_above_hull_meV_per_atom": 85, "magnetic_order": "antiferromagnetic"}, "notes_on_the_results": {"notes": ["Every transition is moved up by 0.30 eV, which makes the least direct gap 0.93 eV, as in HSE06. That is also its band gap.", "The transition across r²SCAN+rVV10's least direct gap is weak: its Kane energy 2|p|²/m is 0.27 eV, as a mean over polarisations (0.00 along a, 0.00 along b and 0.81 along c). The first transition at that point whose mean Kane energy is 1 eV or more lies 0.61 eV higher.", "Some polarisation reaches 1 per μm at 1.06 eV, and at 1.44 eV all of them do, a spread of 0.38 eV. By axis, it is first reached at 1.44 eV along a, 1.06 eV along b and 1.30 eV along c.", "Up to 8 eV, the mean ε₂, smoothed by 0.1 eV, has a peak of 18 at 3.7 eV.", "Light of 589 nm lies above the direct gap, so the index there is the real part of a complex one, which we haven't tested and which can change fast with the wavelength. The mean index rises by 0.1061 from 656 to 486 nm, for an Abbe number of 27.7, which doesn't count, since the crystal absorbs at or near those wavelengths.", "Sunlight (AM1.5G) offers 51.8 mA/cm² above the band gap of 0.93 eV, of which a film 500 nm thick on a mirror, with no reflection at its front, absorbs 42.0. With only the radiative loss of a perfect absorber with that gap, a film's efficiency would be 24.7%."]}, "run_times": {"this_property": ["HSE06 single point with band energies, 2 runs (32 atoms, 8 k-points, bands at 4 k-points, spin-polarised): 93 s to 1.7 min each on 32 vCPUs (AMD EPYC).", "PBEsol+U single point, 2 runs (32 atoms, 4 k-points, spin-polarised): 14 to 18 s each on 4 vCPUs (AMD EPYC).", "PBEsol+U search for the lowest filling of the orbitals (32 atoms, 4 k-points, spin-polarised, light settings): 25 s on 4 vCPUs (AMD EPYC).", "r²SCAN+rVV10 single point with independent-particle optics (32 atoms, 48 k-points, 434 bands, k·p interpolation between the k-points, spin-polarised): 6.2 min on 16 vCPUs (AMD EPYC).", "r²SCAN+rVV10 single point with independent-particle optics (32 atoms, 48 k-points, 1 k-point for the optics, 89 empty bands, spin-polarised): 2.3 min on 16 vCPUs (AMD EPYC).", "Together these used 4.1 vCPU-hours."]}}